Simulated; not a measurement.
{"formula": "Ag3VSeS3", "space_group": "R3m", "property": "Seebeck coefficient against doping and temperature", "of": {"carriers": "holes"}, "method": {"name": "Boltzmann equation at a constant relaxation time, on r²SCAN's bands with spin–orbit coupling and without rVV10", "program": "The DFT code and BoltzTraP2 26.3.1", "known_error": "In our tests on 18 doped crystals with gaps under 1 eV in r²SCAN, it missed 76 measured coefficients by 24 μV/K in the median, and nine in ten by under 100."}, "notes": ["BoltzTraP2 interpolated the bands from 190 k-points that symmetry leaves distinct, and misses further points near the edges by about 1 meV.", "Each mass is that of one parabolic band with as many holes and the same conductivity or Seebeck coefficient. Those are of the holes alone, and count the undoped crystal's own among them.", "The values without an axis are for grains of all orientations side by side.", "While one sign of carrier conducts, the coefficient depends on how the relaxation time changes with energy, and not on its length. The second set of values has scattering in proportion to the density of states, which in doped crystals missed measurements by more, nearly always falling short, and sometimes had the wrong sign.", "Doping only moves the Fermi level in the static crystal's bands, which is crude at 10²¹ per cm³. Phonon drag and polarons are left out, and whether the crystal can be so doped or so heated isn't calculated.", "The remaining notes are on the crystal's structure and ground state.", "r²SCAN+rVV10 puts Cu's and Ag's filled d levels too high, so such a compound's gap is typically 0.6 to 1.1 eV too narrow, and can close."], "caution": "Some of these results are doubtful; see the notes after them.", "values": {"net_doping_per_cm3": [1e+18, 1e+19, 1e+20, 1e+21], "seebeck_coefficient_microvolt_per_K": {"300 K": [562, 366, 189, 70], "600 K": [664, 478, 286, 117], "900 K": [453, 481, 334, 150]}, "seebeck_coefficient_with_scattering_by_density_of_states_microvolt_per_K": {"300 K": [483, 288, 118, 44], "600 K": [592, 398, 211, 80], "900 K": [490, 441, 271, 109]}, "seebeck_coefficient_by_axis_microvolt_per_K": {"a": {"300 K": [565, 368, 190, 70], "600 K": [665, 480, 287, 118], "900 K": [455, 483, 335, 150]}, "c": {"300 K": [557, 362, 186, 68], "600 K": [660, 474, 282, 116], "900 K": [447, 478, 332, 149]}}, "conductivity_over_relaxation_time_1e18_per_ohm_m_s": {"300 K": [0.033, 0.33, 3.2, 30], "600 K": [0.033, 0.31, 3.1, 29], "900 K": [0.2, 0.37, 2.9, 27]}, "conductivity_over_relaxation_time_by_axis_1e18_per_ohm_m_s": {"a": {"300 K": [0.033, 0.33, 3.3, 32], "600 K": [0.034, 0.32, 3.2, 30], "900 K": [0.2, 0.39, 3.0, 29]}, "c": {"300 K": [0.032, 0.31, 3.1, 28], "600 K": [0.03, 0.29, 2.9, 26], "900 K": [0.18, 0.34, 2.7, 25]}}, "undoped_seebeck_coefficient_microvolt_per_K": {"600 K": 601, "900 K": 440}, "undoped_seebeck_coefficient_with_scattering_by_density_of_states_microvolt_per_K": {"600 K": 714, "900 K": 494}, "undoped_seebeck_coefficient_by_axis_microvolt_per_K": {"a": {"600 K": 603, "900 K": 442}, "c": {"600 K": 595, "900 K": 433}}, "undoped_conductivity_over_relaxation_time_1e18_per_ohm_m_s": {"600 K": 0.0072, "900 K": 0.18}, "undoped_conductivity_over_relaxation_time_by_axis_1e18_per_ohm_m_s": {"a": {"600 K": 0.0074, "900 K": 0.19}, "c": {"600 K": 0.0067, "900 K": 0.17}}, "undoped_carriers_of_each_sign_per_cm3": {"600 K": 2e+17, "900 K": 5.6e+18}, "fermi_level_below_the_valence_band_top_eV": {"300 K": [-0.1, -0.04, 0.04, 0.18], "600 K": [-0.26, -0.14, -0.02, 0.16], "900 K": [-0.31, -0.26, -0.09, 0.14]}, "conductivity_mass_in_electron_masses": {"300 K": [0.86, 0.86, 0.87, 0.93], "600 K": [0.9, 0.9, 0.91, 0.97], "900 K": [0.96, 0.96, 0.97, 1.0]}, "seebeck_mass_in_electron_masses": {"300 K": [1.7, 1.7, 1.9, 2.4], "600 K": [2.1, 2.1, 2.1, 2.2], "900 K": [2.1, 2.1, 2.1, 2.0]}, "highest_power_factor_over_relaxation_time_1e10_W_per_m_K2_s": {"300 K": 16, "600 K": 41, "900 K": 62}, "doping_at_that_power_factor_per_cm3": {"300 K": 6e+20, "600 K": 7e+20, "900 K": 8e+20}, "seebeck_coefficient_at_that_power_factor_microvolt_per_K": {"300 K": 92, "600 K": 143, "900 K": 164}, "with_a_coefficient_of_at_least_100_microvolt_per_K": {"highest_power_factor_over_relaxation_time_1e10_W_per_m_K2_s": {"300 K": 16}, "doping_at_that_power_factor_per_cm3": {"300 K": 5e+20}, "seebeck_coefficient_at_that_power_factor_microvolt_per_K": {"300 K": 100}}, "gap_of_these_bands_eV": 0.84}, "structure": {"cell": {"a": 8.577, "c": 9.94}, "sites": [["Ag", "9b", 0.1675, 0.8325, 0], ["V", "3a", 0, 0, 0.1646], ["Se", "3a", 0, 0, 0.4075], ["S", "9b", 0.1921, 0.8079, 0.7553]], "relaxed_in": "r²SCAN+rVV10", "starting_structure": "a calculated one from the Open Quantum Materials Database"}, "ground_state": {"method": "r²SCAN+rVV10", "program": "dft", "energy_above_hull_meV_per_atom": 81, "magnetic_order": "none"}, "notes_on_the_results": {"notes": ["The undoped crystal's own electrons and holes change the coefficient by 10 μV/K or more up to 10¹⁸ per cm³ at 600 K and up to 10¹⁹ at 900 K, and the second set's often at heavier doping and lower temperature too. Those values hang on the gap, and on giving electrons and holes the same relaxation time. r²SCAN usually makes a gap too narrow. HSE06 gives these bands a gap of 1.67 eV.", "The bands have a gap of 0.84 eV, against a gap of 0.85 eV without spin–orbit coupling.", "Within 0.3 eV of their top, the valence bands have maxima at the zone-boundary point k = (0, 1, 0.5) (one valley, shared by 2 bands) and at the zone-boundary point k = (0, 1, 0.5) (one valley, 0.07 eV lower). Here k is in the reciprocal axes of the conventional cell. Valleys with a barrier of under 15 meV between them count as one.", "The undoped values hang on the gap, and the coefficient above all on the assumption that electrons and holes have the same relaxation time. At 300 K the gap is too wide for the sums to give them.", "The highest power factor is sought among the dopings of 10¹⁷ to 10²¹ per cm³ that give the coefficient the carriers' own sign, and leave the Fermi level within 0.5 eV of the gap. At 300 K its coefficient is under 100 μV/K in size, so the carriers' own conduction of heat would leave a poor thermoelectric."]}, "run_times": {"this_property": ["r²SCAN single point, 2 runs (8 atoms): 11 s (54 k-points) and 19 s (196 k-points) on 4 vCPUs (AMD EPYC).", "r²SCAN single point with band energies, 3 runs (8 atoms, 112 k-points): from 14 s (bands at 12 k-points) to 27 s (bands at 103 k-points) on 4 vCPUs (AMD EPYC), summing to 63 s.", "r²SCAN+SOC single point with band energies, 3 runs (8 atoms, 108 k-points): from 18 s (bands at 48 k-points) to 59 s (bands at 154 k-points) on 16 vCPUs (Intel Xeon), summing to 1.8 min.", "BoltzTraP2, band interpolation and Boltzmann transport (8 atoms, 16 bands, 190 irreducible k-points): 5 s on 4 vCPUs (AMD EPYC).", "BoltzTraP2, band interpolation and search for valleys (8 atoms, 16 bands, 190 irreducible k-points): 3 s on 4 vCPUs (AMD EPYC).", "Together these used 35 vCPU-minutes."]}}